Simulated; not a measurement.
{"material": "Ni(001) on Ti-ended PbTiO₃(100) (tetragonal perovskite structure)", "family": "metal films on oxides and halides", "design": {"metal": "Ni(001)", "substrate": "PbTiO3(100):Ti"}, "interface": "Ni(001) on Ti-ended PbTiO₃(100) (tetragonal perovskite structure)", "metal_structure": "fcc", "model": "A clean film on a clean face, at 0 K. It is strained to a common cell with at least six of its atoms to a layer, and never to a smaller one or a multiple of that, even where the two lattices match, so it usually meets the face at many different sites. The work of adhesion is the work to part them, or twice the metal's surface energy if that is less. The contact angle follows from it by the Young–Dupré equation.", "method": "r²SCAN+rVV10 with PAW at 450 eV, in the DFT code. The learned potential PET-MAD searched for the face's reconstruction and the film's placing, and DFT relaxed the lowest that it found, with the ceramic's lower half held and the film's outer layers rigid. There is no dipole correction. Each material's crystal and surface energy, and an insulator's band edges, were calculated once beforehand, and aren't among this design's timed runs.", "check_against_measurements": {"summary": "The work of adhesion was compared with published wetting, mostly read at second hand (Harding 1970, Ogino 1973, Li 1992, Gladkikh 2015, and others). Nearly all is of liquid drops, whose works were divided by 0.78, the median ratio of the liquids' measured tensions to the calculated surface energies. On 46 pairs, changes were 0.73 J/m² off, against 0.84 for predicting none, but changes of substrate alone were no better than predicting none, and Fe, Co and Ni on silica came out about 1 J/m² too low. So the least change is supported only for a change of metal. A single contact angle, fitted to all pairs, does better, at 0.60. Pairs that reacted in the laboratory were left out, though some are allowed here, such as Ti on MgO. The angle was not scored, and the height and the barrier are unchecked. Three pairs that were found later, on Y₂O₃ and BaTiO₃, were missed by 0.4 to 0.6 J/m², and leave those figures nearly as they are. Only 16 of the listed crystals were compared, so the rest are unchecked, as are films of Sb, Bi and compounds.", "properties": {"work of adhesion": {"bar": "missed, with an error in a change of 0.73 J/m² where at most 0.45 was allowed, and 73% of signs right where 80% were needed", "least_change_taken_as_resolved": "0.8 J/m²"}}, "failed": {"a work of adhesion's change between two substrates": "an error in a change of 0.68 J/m², against a bar of 0.45 and 0.60 for predicting no change"}}, "warnings": ["This face's ending names its highest atoms, or an ionic crystal's highest cation, which needn't make up its whole outer plane.", "A barrier below about 1 eV may be no barrier at all, since r²SCAN's Fermi level stops near its own conduction edge, which lies up to 0.8 eV below HSE06's.", "The pair was screened for reactions by a potential with no spin, which can miss this metal's.", "There is no Hubbard U, and no spin unless the metal is a magnet, so electrons that pass to the oxide's cations are poorly described.", "There is no spin–orbit coupling, which weakens the bonds of metallic bismuth, and lowers the conduction edge of a compound of lead or bismuth."], "work_of_adhesion_J_per_m2": 2.04, "work_to_part_J_per_m2": 2.04, "work_to_part_before_sides_relax_J_per_m2": 2.77, "work_to_part_by_PET_MAD_J_per_m2": 1.58, "given_back_as_sides_relax_J_per_m2": {"film": 0.24, "ceramic": 0.48}, "contact_angle_degrees": 107, "metal_surface_energy_J_per_m2": 2.91, "ceramic_surface_energy_mean_of_both_faces_J_per_m2": 1.07, "first_layer_above_highest_ceramic_atom_angstrom": 1.85, "first_layer_to_nearest_ceramic_atom": {"Ni–Ti": {"least_angstrom": 2.33, "mean_angstrom": 2.63, "film_atoms": 13, "film_atoms_near_the_least": 7, "near_means_within_angstrom": 0.35}, "Ni–O": {"least_angstrom": 1.93, "mean_angstrom": 2.16, "film_atoms": 13, "film_atoms_near_the_least": 10, "near_means_within_angstrom": 0.35}, "Ni–Pb": {"least_angstrom": 3.89, "mean_angstrom": 4.25, "film_atoms": 13, "film_atoms_near_the_least": 9, "near_means_within_angstrom": 0.35}}, "in_the_top_angstrom_of_a_cell_of_the_bare_face": "2 O and 1 Ti", "area_angstrom2": 81.7, "film_principal_strains": [0.0512, -0.0055], "angle_as_laid_between_film_shortest_in_plane_bond_and_face_shortest_repeat_degrees": 22.2, "k_mesh": [5, 2, 1], "electron_barrier_with_HSE06_edges_eV": 0.88, "ceramic_HSE06_gap_on_its_mesh_eV": 2.93, "barrier_range_over_the_middle_atoms_eV": 0.22, "barrier_definition": "The bulk's HSE06 conduction edge, lined up on the electrostatic potential at the slab's middle atoms, less the slab's r²SCAN+rVV10 Fermi level. The range is the span of those atoms' line-ups. That span is between single sites of a thin, relaxed slab, and isn't the mean's error. In 173 test designs the innermost atoms alone moved the mean by at most about 0.25 eV.", "bulk_HSE06_and_r2SCAN_edges_seconds_on_16_CPUs": 9, "crystals": ["PbTiO₃ is indexed in P4mm, with a = 3.874 Å, c = 4.215 Å, as DFT relaxed it. It started from the Crystallography Open Database's entry 2107521, which PET-MAD relaxed first."], "structure_relaxed_by_PET_MAD": {"cell_angstrom": [[3.874, 4.215, 0.0], [-11.623, 8.43, 0.0], [0.0, 0.0, 27.743]], "elements": ["Ti", "Ti", "Ti", "Ti", "Ti", "O", "O", "O", "O", "O", "O", "O", "O", "O", "O", "Pb", "Pb", "Pb", "Pb", "Pb", "O", "O", "O", "O", "O", "Ti", "Ti", "Ti", "Ti", "Ti", "O", "O", "O", "O", "O", "O", "O", "O", "O", "O", "Pb", "Pb", "Pb", "Pb", "Pb", "O", "O", "O", "O", "O", "Ti", "Ti", "Ti", "Ti", "Ti", "O", "O", "O", "O", "O", "O", "O", "O", "O", "O", "Pb", "Pb", "Pb", "Pb", "Pb", "O", "O", "O", "O", "O", "Ni", "Ni", "Ni", "Ni", "Ni", "Ni", "Ni", "Ni", "Ni", "Ni", "Ni", "Ni", "Ni", "Ni", "Ni", "Ni", "Ni", "Ni", "Ni", "Ni", "Ni", "Ni", "Ni", "Ni", "Ni", "Ni", "Ni", "Ni", "Ni", "Ni", "Ni", "Ni", "Ni", "Ni", "Ni", "Ni", "Ni", "Ni", "Ni", "Ni", "Ni", "Ni", "Ni", "Ni", "Ni", "Ni", "Ni", "Ni", "Ni", "Ni", "Ni", "Ni"], "positions_angstrom": [[-5.818, 6.546, 15.169], [-1.903, 2.661, 15.14], [-1.88, 6.683, 15.172], [-5.814, 10.576, 15.17], [1.862, 1.9, 15.169], [-6.143, 4.687, 15.216], [1.76, 5.071, 15.318], [-1.482, 4.854, 15.198], [-5.502, 8.722, 15.186], [-10.151, 8.533, 15.263], [-7.789, 6.963, 15.2], [0.052, 7.346, 15.254], [-3.844, 6.435, 15.194], [-7.832, 10.321, 15.301], [0.074, 2.622, 15.193], [-7.738, 8.382, 13.194], [-3.858, 4.371, 13.141], [-3.83, 8.492, 13.208], [-0.056, -0.079, 13.172], [0.224, 4.389, 13.435], [-5.844, 6.782, 13.214], [-1.953, 2.736, 13.221], [-1.891, 6.92, 13.226], [-5.886, 10.936, 13.233], [1.973, 2.506, 13.29], [-5.795, 6.487, 11.248], [-1.9, 2.322, 11.282], [-1.9, 6.5, 11.251], [-5.828, 10.659, 11.249], [1.898, 2.234, 11.265], [-5.817, 4.717, 11.249], [1.988, 4.761, 11.337], [-1.905, 4.742, 11.265], [-5.849, 8.889, 11.256], [-9.738, 8.897, 11.302], [-7.779, 6.812, 11.281], [0.019, 6.886, 11.269], [-3.869, 6.83, 11.281], [-7.77, 11.043, 11.272], [0.029, 2.634, 11.283], [-7.749, 8.407, 9.332], [-3.874, 4.192, 9.332], [-3.874, 8.407, 9.332], [-7.749, 12.622, 9.332], [0.0, 4.192, 9.332], [-5.812, 6.824, 9.332], [-1.937, 2.609, 9.332], [-1.937, 6.824, 9.332], [-5.812, 11.039, 9.332], [1.937, 2.609, 9.332], [-5.812, 6.447, 7.343], [-1.937, 2.232, 7.343], [-1.937, 6.447, 7.343], [-5.812, 10.662, 7.343], [1.937, 2.232, 7.343], [-5.81, 4.669, 7.339], [1.939, 4.669, 7.339], [-1.935, 4.669, 7.339], [-5.81, 8.884, 7.339], [-9.684, 8.884, 7.339], [-7.748, 6.845, 7.377], [0.0, 6.845, 7.377], [-3.874, 6.845, 7.377], [-7.748, 11.06, 7.377], [0.0, 2.63, 7.377], [-7.752, 8.214, 5.5], [-3.878, 3.999, 5.5], [-3.878, 8.214, 5.5], [-7.752, 12.429, 5.5], [-0.003, 3.999, 5.5], [-5.811, 6.834, 5.501], [-1.937, 2.619, 5.501], [-1.937, 6.834, 5.501], [-5.811, 11.049, 5.501], [1.937, 2.619, 5.501], [-15.257, 19.876, 17.056], [-15.873, 22.314, 17.086], [-11.17, 16.252, 17.065], [-11.8, 18.715, 17.05], [-12.905, 20.982, 17.041], [-17.533, 19.002, 17.473], [-6.767, 12.784, 17.106], [-7.694, 15.117, 17.075], [-8.804, 17.328, 17.057], [-13.405, 15.381, 17.472], [-14.227, 17.565, 17.079], [-5.356, 16.007, 17.262], [-10.167, 13.934, 17.157], [-15.839, 18.302, 18.85], [-16.749, 20.664, 18.851], [-11.71, 14.697, 18.867], [-12.622, 17.078, 18.856], [-13.544, 19.288, 18.757], [-14.452, 21.5, 18.863], [-7.606, 11.219, 18.896], [-8.436, 13.484, 18.806], [-9.402, 15.69, 18.773], [-10.326, 17.911, 18.851], [-11.254, 20.266, 18.849], [-6.096, 14.412, 18.821], [-7.059, 16.65, 18.84], [-15.184, 19.93, 20.51], [-16.078, 22.2, 20.51], [-11.012, 16.364, 20.51], [-11.906, 18.634, 20.51], [-12.8, 20.903, 20.51], [-17.568, 18.958, 20.51], [-6.839, 12.798, 20.51], [-7.734, 15.067, 20.51], [-8.628, 17.337, 20.51], [-13.396, 15.391, 20.51], [-14.29, 17.661, 20.51], [-5.349, 16.04, 20.51], [-10.118, 14.094, 20.51], [-15.929, 18.309, 22.243], [-16.823, 20.579, 22.243], [-11.757, 14.743, 22.243], [-12.651, 17.012, 22.243], [-13.545, 19.282, 22.243], [-14.439, 21.552, 22.243], [-7.584, 11.176, 22.243], [-8.479, 13.446, 22.243], [-9.373, 15.716, 22.243], [-10.267, 17.985, 22.243], [-11.161, 20.255, 22.243], [-6.094, 14.419, 22.243], [-6.988, 16.688, 22.243]]}, "structure_relaxed_by_DFT": {"cell_angstrom": [[3.874, 4.215, 0.0], [-11.623, 8.43, 0.0], [0.0, 0.0, 27.743]], "elements": ["Ti", "Ti", "Ti", "Ti", "Ti", "O", "O", "O", "O", "O", "O", "O", "O", "O", "O", "Pb", "Pb", "Pb", "Pb", "Pb", "O", "O", "O", "O", "O", "Ti", "Ti", "Ti", "Ti", "Ti", "O", "O", "O", "O", "O", "O", "O", "O", "O", "O", "Pb", "Pb", "Pb", "Pb", "Pb", "O", "O", "O", "O", "O", "Ti", "Ti", "Ti", "Ti", "Ti", "O", "O", "O", "O", "O", "O", "O", "O", "O", "O", "Pb", "Pb", "Pb", "Pb", "Pb", "O", "O", "O", "O", "O", "Ni", "Ni", "Ni", "Ni", "Ni", "Ni", "Ni", "Ni", "Ni", "Ni", "Ni", "Ni", "Ni", "Ni", "Ni", "Ni", "Ni", "Ni", "Ni", "Ni", "Ni", "Ni", "Ni", "Ni", "Ni", "Ni", "Ni", "Ni", "Ni", "Ni", "Ni", "Ni", "Ni", "Ni", "Ni", "Ni", "Ni", "Ni", "Ni", "Ni", "Ni", "Ni", "Ni", "Ni", "Ni", "Ni", "Ni", "Ni", "Ni", "Ni", "Ni", "Ni"], "positions_angstrom": [[-5.818, 6.525, 15.09], [-1.902, 2.624, 15.072], [-1.877, 6.653, 15.161], [-5.823, 10.559, 15.169], [1.858, 1.896, 15.122], [-6.134, 4.69, 15.176], [1.762, 5.055, 15.307], [-1.493, 4.837, 15.169], [-5.504, 8.716, 15.146], [-10.124, 8.539, 15.224], [-7.783, 6.94, 15.172], [0.057, 7.322, 15.224], [-3.851, 6.435, 15.151], [-7.834, 10.327, 15.221], [0.058, 2.594, 15.157], [-7.768, 8.376, 13.202], [-3.873, 4.379, 13.157], [-3.836, 8.491, 13.222], [-0.059, -0.101, 13.175], [0.188, 4.363, 13.384], [-5.844, 6.767, 13.185], [-1.947, 2.725, 13.191], [-1.881, 6.907, 13.218], [-5.872, 10.938, 13.216], [1.958, 2.516, 13.258], [-5.798, 6.48, 11.231], [-1.906, 2.313, 11.259], [-1.903, 6.498, 11.254], [-5.826, 10.651, 11.248], [1.9, 2.229, 11.258], [-5.814, 4.707, 11.235], [1.987, 4.75, 11.323], [-1.903, 4.736, 11.261], [-5.842, 8.88, 11.244], [-9.743, 8.89, 11.293], [-7.775, 6.804, 11.262], [0.02, 6.874, 11.254], [-3.869, 6.817, 11.269], [-7.771, 11.025, 11.257], [0.023, 2.639, 11.262], [-7.749, 8.407, 9.332], [-3.874, 4.192, 9.332], [-3.874, 8.407, 9.332], [-7.749, 12.622, 9.332], [0.0, 4.192, 9.332], [-5.812, 6.824, 9.332], [-1.937, 2.609, 9.332], [-1.937, 6.824, 9.332], [-5.812, 11.039, 9.332], [1.937, 2.609, 9.332], [-5.812, 6.447, 7.343], [-1.937, 2.232, 7.343], [-1.937, 6.447, 7.343], [-5.812, 10.662, 7.343], [1.937, 2.232, 7.343], [-5.81, 4.669, 7.339], [1.939, 4.669, 7.339], [-1.935, 4.669, 7.339], [-5.81, 8.884, 7.339], [-9.684, 8.884, 7.339], [-7.748, 6.845, 7.377], [0.0, 6.845, 7.377], [-3.874, 6.845, 7.377], [-7.748, 11.06, 7.377], [0.0, 2.63, 7.377], [-7.752, 8.214, 5.5], [-3.878, 3.999, 5.5], [-3.878, 8.214, 5.5], [-7.752, 12.429, 5.5], [-0.003, 3.999, 5.5], [-5.811, 6.834, 5.501], [-1.937, 2.619, 5.501], [-1.937, 6.834, 5.501], [-5.811, 11.049, 5.501], [1.937, 2.619, 5.501], [-15.252, 19.867, 17.059], [-15.862, 22.33, 17.058], [-11.169, 16.271, 17.061], [-11.808, 18.724, 17.046], [-12.904, 20.977, 17.042], [-17.53, 18.995, 17.493], [-6.737, 12.774, 17.102], [-7.689, 15.1, 17.077], [-8.766, 17.337, 17.066], [-13.411, 15.381, 17.488], [-14.229, 17.566, 17.079], [-5.375, 16.024, 17.252], [-10.166, 13.989, 17.169], [-15.836, 18.294, 18.849], [-16.738, 20.662, 18.849], [-11.71, 14.703, 18.867], [-12.611, 17.075, 18.852], [-13.541, 19.29, 18.771], [-14.468, 21.506, 18.857], [-7.608, 11.222, 18.88], [-8.428, 13.473, 18.812], [-9.4, 15.69, 18.785], [-10.339, 17.912, 18.839], [-11.252, 20.27, 18.847], [-6.085, 14.425, 18.808], [-7.064, 16.657, 18.837], [-15.184, 19.931, 20.537], [-16.078, 22.201, 20.537], [-11.012, 16.365, 20.537], [-11.906, 18.634, 20.537], [-12.8, 20.904, 20.537], [-17.568, 18.959, 20.537], [-6.839, 12.798, 20.537], [-7.734, 15.068, 20.537], [-8.628, 17.337, 20.537], [-13.396, 15.392, 20.537], [-14.29, 17.662, 20.537], [-5.349, 16.041, 20.537], [-10.118, 14.095, 20.537], [-15.929, 18.31, 22.27], [-16.823, 20.58, 22.27], [-11.757, 14.744, 22.27], [-12.651, 17.013, 22.27], [-13.545, 19.283, 22.27], [-14.439, 21.552, 22.27], [-7.584, 11.177, 22.27], [-8.479, 13.447, 22.27], [-9.373, 15.716, 22.27], [-10.267, 17.986, 22.27], [-11.161, 20.255, 22.27], [-6.094, 14.419, 22.27], [-6.988, 16.689, 22.27]]}, "run_times": ["search of a film's placings with PET-MAD (127 atoms): 103 s on 16 vCPUs (Intel Xeon).", "r²SCAN+rVV10 relaxation of a slab (127 atoms): 348 s on 60 vCPUs (AMD EPYC).", "r²SCAN+rVV10 relaxation of a slab, 4 runs (52 to 75 atoms): 82 to 1,360 s each on 16 vCPUs (AMD EPYC, Intel Xeon).", "r²SCAN+rVV10 levels of a slab (127 atoms): 470 s on 60 vCPUs (Intel Xeon)."]}